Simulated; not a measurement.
{"formula": "CaMgSi2O6", "space_group": "C2/c", "property": "point defect", "of": {"defect": "Al on Mg's site"}, "method": {"name": "HSE06 supercell at one k-point, with the atoms held where r²SCAN left them after a search in PBEsol, and corrected for its size", "program": "VASP 6.6.1, with our DFT code for the band gap and the permittivities, and pydefect 0.10.1 for the correction", "known_error": "Twenty donors' levels were 0.13 eV from measured ones on average, but the eight deeper than 0.1 eV were 0.3 off and the worst 1.2."}, "notes": ["Charges from +1 to −1 were calculated, in a supercell of 80 atoms whose images lie 9.8 Å apart. There, at one mean-value k-point, away from Γ, VASP relaxed eleven defect structures with PBEsol, and then, with r²SCAN, the best at each charge that the defect held. A relaxation stops, often at its first step in the second functional, once it is predicted to gain under 4 meV more in the first or 8 meV in the second, and that gain is counted. One that runs out of steps may have up to 50 meV left. The size correction (after Kumagai and Oba) uses a static permittivity of 7.3 to 9.5 by axis.", "Only the nearest neighbours are listed, so longer bonds may be left out.", "The remaining notes are on the crystal's structure and ground state.", "The gap in r²SCAN is typically 20 to 30% too narrow, by our tests."], "caution": "Some of these results are doubtful; see the notes after them.", "values": {"host_band_gap_eV": 7.01, "stable_charges": [1, -1], "transition_levels": [{"charges": "+1/-1", "above_valence_band_eV": 5.95, "below_conduction_band_eV": 1.06}]}, "structure": {"cell": {"a": 9.759, "b": 8.907, "c": 5.26, "beta": 105.98}, "sites": [["Ca", "4e", 0, 0.1993, 0.25], ["Mg", "4e", 0, 0.5913, 0.25], ["Si", "8f", 0.2136, 0.0935, 0.7691], ["O", "8f", 0.1157, 0.4123, 0.1425], ["O", "8f", 0.1382, 0.2505, 0.6798], ["O", "8f", 0.1494, 0.0174, 0.0028]], "relaxed_in": "r²SCAN", "starting_structure": "a measured one from the Crystallography Open Database"}, "ground_state": {"method": "r²SCAN", "program": "our DFT code", "energy_above_hull_meV_per_atom": 0, "magnetic_order": "none"}, "notes_on_the_results": {"notes": ["VASP then ran HSE06 on four of the defect's structures and on the perfect cell, with the atoms held. Those are the states that were stable in r²SCAN or might become so, and the hybrid hasn't tested any other charge. The valence-band top is the perfect cell's highest level, moved by r²SCAN's step from its k-point to the true top, and the gap of 7.0 eV is HSE06's by our DFT code.", "As the Fermi level rises through the gap, the defect's charge goes from +1 to −1. (+1/−1) lies 5.95 eV above the valence-band top and 1.06 eV below the conduction-band bottom. It takes more than one electron at once (negative U), and there the charge 0 lies 0.90 eV higher.", "Counting from the valence-band top, the study from r²SCAN's energies, in the same gap, has (+1/−1) at 5.96 eV.", "At a charge of +1, it has 6 O at 1.92 to 1.98 Å, where Mg had 6 O at 2.05 to 2.12 Å. At a charge of −1, it has 6 O at 1.85 to 2.02 Å, where Mg had 6 O at 2.05 to 2.12 Å, and 2 Si atoms have moved 0.6 to 0.7 Å off their sites.", "At a charge of −1 the extra electrons spread widely from each of the search's usual starting structures that settled in PBEsol, whose conduction band lies too low. So four distorted starting structures were relaxed again at a k-point where that band lies 0.74 eV higher. The lowest structure that kept those electrons localised was relaxed in r²SCAN at the usual k-point, and kept them there too.", "HSE06 often makes so wide a gap too narrow, by a few tenths of an eV or, in the widest, by over 2 eV, so levels may lie further from one edge or both than is given, and one just inside the true gap may be missed.", "The remaining notes are on the crystal's structure and ground state.", "Learned potentials relaxed some other structures of this formula and put them higher, and DFT didn't calculate them, so one may still be lower."]}, "run_times": {"this_property": ["Our DFT code, r²SCAN single point (20 atoms, 45 k-points): 6 s on 4 vCPUs (AMD EPYC).", "Our DFT code, HSE06 single point (20 atoms, 30 k-points): 35 s on 16 vCPUs (AMD EPYC).", "Our DFT code, r²SCAN single point with band energies (20 atoms, 90 k-points, bands at 4 k-points): 21 s on 4 vCPUs (AMD EPYC).", "Our DFT code, r²SCAN DFPT Γ-point phonons, permittivity and Born charges with their ground state (20 atoms, 45 k-points, further k-points of its own for the field's response): 82 s on 16 vCPUs (Intel Xeon).", "pydefect, finite-size charge corrections, 18 runs: 2 to 5 s each on 4 vCPUs (AMD EPYC), summing to 50 s.", "Its runs, timed or not, include those on the perfect crystal, and the semilocal search for the defect's structures."]}}